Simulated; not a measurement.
{"series": "La in place of the oxide's cation, in a stack of monoclinic HfO₂(010) between Mo(110) electrodes, by its depth", "what_changes": "its depth", "about": "These values are gathered from the members' own records, and the series may have further members that aren't given here. A pair of members is compared in the methods that have both. The methods disagree on it if two put it in opposite orders, each by more than any stated margin, and it's otherwise too close to tell if one is within that margin. Signs are counted likewise. A percentage is null where the mean size is within the margin. Agreement between methods doesn't show that they're right.", "quantities": [{"quantity": "the formation energy at the electrode's Fermi level, with atoms from their elements, in eV", "methods_and_checks": ["Plane-wave PAW DFT, with waves that fade out about a cutoff of 510 eV and end at 561, a shifted 2×2×1 k-mesh and 0.2 eV of Gaussian smearing, extrapolated to none. The meta-GGA r²SCAN relaxed all the atoms, and so did the screened hybrid HSE06 for a defect that was put over 3.5 Å into the oxide. The other values, with the meta-GGA LAK's and the GGA PBEsol's, are single points on r²SCAN's structures. Each functional's last run had a search for lower electronic states, and a free spin unless a note says otherwise. A hybrid gives the oxide the widest gap of these, and is the least suited to the metal. Against 10 measured barriers for electrons, in stacks with stoichiometric interfaces, HSE06 was 1.34 eV off on average (42% of their size), mostly too low. That failed our check, as it did no better between like cases than predicting no change. Against 8 measured barriers for electrons, in stacks with oxidised interfaces, HSE06 was 0.80 eV off on average (25% of their size), mostly too low. That failed our check, as it did no better between like cases than predicting no change. A defect's shift of the barrier had the measured sign in 9 of 9 cases in HSE06, as a median over sites, though 7 of those medians were under 0.1 eV. No formation energy or size of a shift was checked. The cell is neutral, so any charge on the defect comes from the electrodes, whose Fermi level sets it. Every value is for this cell's 9.4 × 10¹³ defects per cm², with no correction to a lone defect. Inside the oxide that density favours smaller charges, lowers a positive defect's levels and raises a negative one's. No value has vibrations or temperature."], "members": [{"member": "5.4 Å from the electrode's outer plane at interface 1, in the monoclinic HfO₂, where Hf114 had seven O", "note": "Its charge state is −1 in HSE06, LAK and r²SCAN.", "HSE06": 0.93, "LAK": 1.37, "r²SCAN": 1.01}, {"member": "8.0 Å from the electrode's outer plane at interface 1, in the monoclinic HfO₂, where Hf138 had seven O", "note": "Its charge state is −1 in HSE06, LAK and r²SCAN.", "HSE06": 0.9, "LAK": 1.32, "r²SCAN": 0.94}, {"member": "10.4 Å from the electrode's outer plane at interface 1, in the monoclinic HfO₂, where Hf156 had seven O", "note": "Its charge state is −1 in HSE06, LAK and r²SCAN.", "HSE06": 0.93, "LAK": 1.39, "r²SCAN": 1.0}], "agreement": {"margin": 0.05, "all methods": {"on_each_member's_sign": {"agree": 3, "disagree": 0}, "on_each_pair's_order": {"agree": 0, "disagree": 0, "too_close_to_tell": 3}}, "LAK against HSE06": {"on_each_member's_sign": {"agree": 3, "disagree": 0}, "on_each_pair's_order": {"agree": 0, "disagree": 0, "too_close_to_tell": 3}, "mean_difference": 0.44, "mean_absolute_difference_as_percent_of_the_mean_size": 47.8, "mean_absolute_difference_in_changes_between_members_as_percent_of_their_mean_size": null}, "r²SCAN against HSE06": {"on_each_member's_sign": {"agree": 3, "disagree": 0}, "on_each_pair's_order": {"agree": 0, "disagree": 0, "too_close_to_tell": 3}, "mean_difference": 0.0633, "mean_absolute_difference_as_percent_of_the_mean_size": 6.9, "mean_absolute_difference_in_changes_between_members_as_percent_of_their_mean_size": null}}}]}